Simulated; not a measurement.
{"formula": "BaCoIn3", "space_group": "Pm-3m", "property": "magnetic moments under pressure", "method": {"name": "r²SCAN, from cells of slightly less and more volume with the shape and atoms relaxed, at 0 K", "program": "dft", "known_error": "In our tests of r²SCAN on three strongly magnetic metals, the net moment's fall with pressure was within 12% of the measured one in two of them, but three times too small in YFe₂, and in 29 crystals whose d ln m/d ln V was 1 or more, another meta-GGA found no magnetic order in half, and typically differed by a factor of two in the rest."}, "notes": ["The remaining notes are on the crystal's structure and ground state.", "r²SCAN puts the magnetic metals Cr, Fe and Co too low in energy beside many of their compounds, so one that has been made can seem unstable, most of all where that element is among its competing phases.", "r²SCAN can give a metal moments that are too large, or that the real one lacks, and can choose the wrong order."], "caution": "The crystal's structure or ground state is in some doubt; see the notes after the results.", "values": {"log_moment_slope_with_log_volume": 2.97, "hydrostatic_bulk_modulus_GPa": 53.6}, "structure": {"cell": {"a": 5.055}, "sites": [["Ba", "1a", 0, 0, 0], ["Co", "1b", 0.5, 0.5, 0.5], ["In", "3c", 0, 0.5, 0.5]], "relaxed_in": "r²SCAN", "starting_structure": "a calculated one from the Alexandria database"}, "ground_state": {"method": "r²SCAN", "program": "dft", "energy_above_hull_meV_per_atom": 176, "magnetic_order": "antiferromagnetic"}, "notes_on_the_results": {"notes": ["With 2% less and more volume (steps of 0.02 in ln V), and the shape and atoms relaxed, in the same magnetic order, the pressure changes by +1.13 and −1.02 GPa, which is a bulk modulus of 53.6 GPa.", "The integral of the spin density's size, which is 0.32 μB per atom, changes by −6.07% when squeezed and by +5.82% when stretched, so d ln m/d ln V is 2.97.", "The remaining notes are on the crystal's structure and ground state.", "In its magnetic order, a distortion strains the crystal by up to 0.2%, which is averaged out in the structure that is given."]}, "run_times": {"this_property": ["r²SCAN relaxation in a fixed cell, 5 runs (10 atoms, 384 k-points, spin-polarised, 1 step): 15 to 27 s each on 16 vCPUs (Intel Xeon), summing to 1.7 min."]}}